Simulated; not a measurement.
{"formula": "Ir2S3", "space_group": "Pbcn", "property": "relaxed structure and ground state", "method": {"name": "vdW-DF2", "program": "VASP 6.6.1", "in_general": "The crystal is relaxed with density functional theory in VASP, a plane-wave PAW code, using vdW-DF2, a nonlocal van der Waals functional, with spin. DFT starts from a learned potential's guess (PET-MAD or PET-OMat) where that lies near the starting structure, and from the starting structure too where the guess goes far. A few collinear magnetic orders are tried wherever a moment survives, and the relaxation keeps the starting symmetry unless such an order lowers it. All this is at 0 K, for perfectly ordered crystals, without zero-point energy, spin–orbit coupling or a Hubbard U. VASP gives the energies, forces and stresses, and our own optimiser moves the atoms and the cell, with the stress corrected for the finite cutoff."}, "values": {"volume_Å3_per_atom": 17.65, "density_g_per_cm3": 9.05, "formation_energy_eV_per_atom": -0.379, "band_gap_eV": 0.57, "least_direct_gap_eV": 0.57, "magnetic_order": "none"}, "structure": {"cell": {"a": 8.824, "b": 6.245, "c": 6.404}, "sites": [["Ir", "8d", 0.1073, 0.2487, 0.0294], ["S", "4c", 0, 0.5473, 0.25], ["S", "8d", 0.1499, 0.109, 0.3912]], "relaxed_in": "vdW-DF2", "starting_structure": "a calculated one from the Materials Project", "before_relaxation": {"space_group": "Pbcn", "cell": {"a": 8.514, "b": 6.04, "c": 6.175}, "sites": [["Ir", "8d", 0.108, 0.2492, 0.0296], ["S", "4c", 0, 0.5447, 0.25], ["S", "8d", 0.1501, 0.1094, 0.3911]]}}, "notes_on_the_results": {"notes": ["Relaxed Ir₂S₃: space group Pbcn, 20 atoms in the primitive cell, 17.65 Å³ per atom, 9.05 g/cm³", "Neighbours: Ir has 6 S at 2.39 to 2.52 Å [IrS₆ octahedron, angles 78 to 109°]. S1 has 4 Ir (2 at 2.39 and 2 at 2.52 Å). S2 has 4 Ir (1 at 2.43, 2 at 2.48 and 1 at 2.50 Å). The shortest Ir–Ir distance is 3.40 Å.", "Formation energy: −0.379 eV per atom, from fcc Ir (space group Fm-3m) and orthorhombic S₈ (space group Fddd).", "Magnetism: no moments survive from a start with parallel spins.", "Band gap (vdW-DF2): 0.57 eV, direct, at Γ. The conduction bands are as low at a point near k = (0, 0.12, 0), to within 0.01 eV. Here k is in the reciprocal axes of the conventional cell."]}, "run_times": {"this_calculation": ["VASP, vdW-DF2 single point, 3 runs (20 atoms): from 75 s (72 k-points) to 84 s (64 k-points) on 32 vCPUs, summing to 4.0 min.", "The learned potential PET-OMat, finite-difference Hessian to precondition DFT's relaxation (20 atoms): 8 s on 4 vCPUs (Intel Xeon).", "VASP, vdW-DF2 relaxation (20 atoms, 36 k-points, 3 steps): 2.2 min on 32 vCPUs (Intel Xeon).", "VASP, vdW-DF2 single point with band energies (20 atoms, 72 k-points, bands at 115 k-points): 3.7 min on 32 vCPUs (Intel Xeon).", "Together these used 5.3 vCPU-hours."]}}